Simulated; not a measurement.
{"formula": "Rb6Au2OF", "space_group": "R-3m", "property": "plasma frequency and Fermi velocity", "method": {"name": "r²SCAN+rVV10", "program": "The DFT code and BoltzTraP2 26.3.1", "known_error": "In our tests on 28 metals, its plasma frequencies missed the measured ones by 13% in the median and were mostly too high, most of all in the magnets Fe and FeSn, at 1.7 and 2.6 times the measured."}, "notes": ["BoltzTraP2 interpolated the bands from 98 irreducible k-points. The sums over the Fermi surface are at 300 K, without spin–orbit coupling. The plasma frequency is Drude's, unscreened. All electrons are taken to have one mean free path λ, which isn't calculated. Correlations that make electrons heavier are left out."], "values": {"plasma_frequency_eV": 1.56, "rms_fermi_velocity_1e5_m_per_s": 2.75, "resistivity_times_mean_free_path_1e-16_ohm_m2": 60.3, "lowest_plasma_frequency_eV": 0.97, "highest_plasma_frequency_eV": 1.78, "resistivity_times_mean_free_path_along_best_axis_1e-16_ohm_m2": 48.7, "resistivity_times_mean_free_path_along_worst_axis_1e-16_ohm_m2": 116}, "structure": {"cell": {"a": 7.596, "c": 38.626}, "sites": [["Rb", "18h", 0.1617, 0.8383, 0.459], ["Rb", "18h", 0.1638, 0.8362, 0.0403], ["Au", "6c", 0, 0, 0.1252], ["Au", "6c", 0, 0, 0.2931], ["O", "3a", 0, 0, 0], ["O", "3b", 0, 0, 0.5], ["F", "6c", 0, 0, 0.4143]], "relaxed_in": "r²SCAN+rVV10", "starting_structure": "a calculated one from the Alexandria database"}, "ground_state": {"method": "r²SCAN+rVV10", "program": "dft", "energy_above_hull_meV_per_atom": 18, "magnetic_order": "none"}, "notes_on_the_results": {"notes": ["The plasma frequency is 1.78 eV in the ab plane and 0.97 along c, with a root mean square of 1.56. On their own k-mesh, these sums have 0.40 states per eV and atom at the Fermi level.", "The resistivity times λ is 48.7 × 10⁻¹⁶ Ω m² in the ab plane and 116 along c, with a harmonic mean of 60.3."]}, "run_times": {"this_property": ["r²SCAN+rVV10 single point with band energies, 5 runs (20 atoms, 81 k-points): from 17 s (bands at 16 k-points) to 1.8 min (bands at 320 k-points) on 16 vCPUs, summing to 3.6 min.", "BoltzTraP2, band interpolation and Boltzmann transport, 3 runs (20 atoms, 5 bands): from 2 s (16 irreducible k-points) to 4 s (98 irreducible k-points) on 4 vCPUs (Intel Xeon), summing to 8 s.", "Together these used 58 vCPU-minutes."]}}